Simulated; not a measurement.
{"material": "amorphous Ge₃₀Te₅₇Se₁₃", "family": "selector and phase-change alloys", "design": {"base": "Te", "second": "Se", "second_percent": 13, "third": "Ge", "third_percent": 30, "fourth": null, "fourth_percent": 0}, "nominal_atomic_percent": {"Ge": 30.0, "Se": 13.0, "Te": 57.0}, "method": "One cell of this glass, which learned potentials quenched from the melt and DFT then relaxed. One cell's values scatter about the glass's. The melts were cooled under a load, which was chosen to bring six trial glasses near their measured densities. So fast a quench leaves more disorder than a real glass has, and the composition may really crystallise or unmix. VASP then calculated the cells in r²SCAN+rVV10 at one k-point, without spin. A learned potential proposes how the ions follow a strain or a field, and directions in which it slides are pinned. That can leave one cell's modulus a fifth too high. The moduli are Voigt's averages, an upper bound. Neighbours are counted within 0.4 Å of the sum of their covalent radii but not across four-membered rings, and their means are over the atoms. The mean bond length averages each kind of bond's median. The formation energy is from the elements' crystals and molecules, with no correction. The electrons' responses are plain r²SCAN's. The spectrum is of independent electrons on a finer mesh, with the empty bands raised by HSE06's shift. Tauc's line is fitted where α is 100,000 to 400,000 per cm. The index is at 1550 nm, from that spectrum alone. The index leaves out the defects' absorption, below the Tauc gap or under 0.25 eV in r²SCAN. A nearly gapless cell's index can be a fifth from the others'.", "check_against_measurements": {"summary": "Against measurements on chalcogenide films and glasses, this method's mean error, and its root-mean-square error in a change, were: density 3% low and 4% (32 cases, and 1 with no value); Young's modulus 14% low and 20% (32 cases); index 7% high and 11% (18 cases); dielectric constant κ 4% high and 24% (8 cases, and 2 with no value); Tauc gap 22% low and 29% (27 cases). Over amorphous materials of all sorts, they were 1% high and 2% for 50 bond lengths, and 1% high and 13% for 53 coordination numbers. Between like materials the Tauc gap did no better than predicting no change. There were too few cases to judge dielectric constant κ. No formation energy or thermal conductivity was compared.", "properties": {"density": {"bar": "met", "least_change_taken_as_resolved": "10%"}, "Young's modulus": {"bar": "missed, with an error in a change of 20%, against a bar of 13% and 44% for predicting no change", "least_change_taken_as_resolved": "22%"}, "refractive index": {"bar": "missed, with an error in a change of 11%, against a bar of 3.5% and 22% for predicting no change", "least_change_taken_as_resolved": "13%"}, "mean bond length": {"bar": "missed, with an error in a change of 2.7% among films, against a bar of 2% and 22% for predicting no change", "least_change_taken_as_resolved": "4%"}, "mean coordination number": {"bar": "missed, with an error in a change of 13% (15% among films), against a bar of 10% and 69% for predicting no change", "least_change_taken_as_resolved": "17%"}}, "failed": {"Tauc gap, between like materials": "an error in a change of 29%, against a bar of 9% and 24% for predicting no change"}}, "atoms_in_the_cell": {"Ge": 30, "Se": 13, "Te": 57}, "density_g_per_cm3": 5.177, "youngs_modulus_gpa": 19.792, "mean_coordination": 2.72, "mean_bond_length_angstrom": 2.63, "formation_energy_ev_per_atom": 0.017, "static_dielectric_constant": 22.288, "refractive_index": 4.067, "tauc_gap_ev": 0.634, "bulk_modulus_gpa": 17.312, "shear_modulus_gpa": 7.557, "electronic_dielectric_constant": 14.133, "hse06_gap_between_levels_at_gamma_ev": 0.596, "failures": [], "structure_from_the_learned_potential": {"cubic_cell_side_angstrom": 14.853, "positions_angstrom": {"Ge": [[6.102, 6.306, 13.26], [10.631, 11.376, 8.035], [11.292, 10.679, 3.708], [1.042, 6.66, 5.629], [0.182, 11.212, 12.113], [12.671, 13.578, 6.573], [12.543, 3.036, 0.745], [5.426, 2.222, 4.879], [8.476, 13.288, 14.435], [4.185, 8.492, 4.028], [1.265, 1.24, 0.937], [11.306, 10.646, 11.917], [14.141, 2.237, 3.548], [13.472, 9.031, 14.358], [4.286, 13.521, 10.048], [14.756, 4.544, 6.551], [2.256, 0.25, 4.2], [9.27, 11.896, 11.322], [8.133, 3.116, 7.072], [11.399, 2.74, 5.224], [2.601, 1.918, 7.554], [6.267, 8.978, 5.321], [14.411, 2.508, 12.315], [13.605, 9.639, 6.474], [7.941, 14.706, 9.012], [7.423, 11.518, 2.77], [4.133, 13.924, 6.618], [8.912, 4.717, 14.563], [3.101, 4.695, 11.989], [0.759, 9.273, 2.599]], "Se": [[10.298, 13.493, 6.667], [7.936, 2.346, 9.302], [7.674, 11.502, 13.032], [8.459, 11.284, 9.193], [12.205, 2.69, 13.26], [12.922, 4.393, 4.317], [12.224, 1.224, 2.169], [4.833, 12.226, 8.066], [14.684, 8.877, 12.306], [7.877, 6.859, 14.718], [0.619, 14.449, 2.588], [6.782, 11.266, 5.129], [4.984, 1.187, 7.376]], "Te": [[13.478, 1.192, 6.294], [9.671, 7.545, 10.413], [10.131, 13.128, 3.663], [8.024, 7.413, 4.184], [13.923, 1.684, 9.862], [5.992, 8.504, 7.87], [2.156, 11.749, 13.726], [8.992, 9.353, 2.432], [0.237, 3.65, 1.222], [2.472, 2.809, 4.567], [6.507, 13.937, 1.157], [10.927, 8.961, 13.83], [6.859, 4.777, 11.269], [13.924, 8.018, 4.252], [1.787, 7.538, 0.928], [9.49, 4.157, 12.101], [4.375, 2.512, 11.152], [1.493, 14.313, 6.679], [0.799, 0.429, 13.385], [13.865, 6.817, 0.687], [3.539, 11.337, 11.296], [3.974, 6.657, 10.353], [3.757, 1.776, 1.416], [4.772, 0.333, 14.109], [8.124, 1.088, 5.384], [10.064, 14.45, 10.868], [0.87, 11.8, 9.661], [9.161, 2.932, 3.531], [12.913, 12.531, 12.784], [2.409, 0.627, 10.108], [10.557, 12.485, 0.918], [2.446, 10.431, 4.236], [11.842, 9.193, 9.785], [0.534, 4.931, 12.365], [2.04, 4.54, 8.476], [10.827, 4.978, 1.497], [3.295, 6.091, 4.424], [1.777, 8.66, 7.22], [6.347, 14.505, 11.17], [4.028, 5.192, 14.373], [10.551, 4.248, 7.337], [8.974, 0.75, 13.27], [13.867, 11.956, 4.932], [6.633, 4.032, 2.692], [10.743, 9.551, 6.108], [5.32, 10.903, 1.101], [14.332, 11.031, 1.056], [12.959, 12.712, 9.066], [13.215, 6.305, 7.991], [0.738, 7.049, 9.296], [8.358, 7.009, 8.085], [4.792, 8.218, 1.531], [4.525, 13.809, 4.073], [6.153, 4.587, 6.228], [5.23, 8.471, 12.147], [11.208, 2.226, 9.464], [7.156, 2.872, 0.182]]}}, "structure_relaxed_by_dft": {"cubic_cell_side_angstrom": 14.979, "positions_angstrom": {"Ge": [[6.318, 6.15, 13.369], [10.402, 11.604, 7.786], [11.18, 10.766, 3.581], [0.969, 6.825, 5.698], [0.417, 11.505, 12.106], [12.621, 13.659, 6.629], [12.714, 3.156, 0.923], [5.554, 2.277, 5.083], [8.467, 13.387, 14.454], [4.153, 8.786, 4.098], [1.33, 1.389, 0.911], [11.575, 10.665, 11.918], [14.266, 2.113, 3.691], [13.731, 9.232, 14.395], [4.372, 13.222, 10.171], [14.855, 4.629, 6.605], [2.436, 0.223, 4.136], [9.492, 11.857, 11.298], [8.185, 3.174, 7.261], [11.521, 2.711, 5.535], [2.429, 1.923, 7.314], [6.219, 9.25, 5.417], [14.469, 2.66, 12.508], [13.525, 9.926, 6.444], [7.931, 14.738, 9.057], [7.494, 11.679, 2.659], [4.241, 14.067, 6.69], [9.102, 4.777, 14.805], [3.095, 4.735, 12.227], [0.726, 9.431, 2.631]], "Se": [[10.199, 13.666, 6.512], [8.156, 2.224, 9.444], [7.851, 11.57, 12.97], [8.482, 11.275, 9.202], [12.325, 2.945, 13.555], [13.123, 4.334, 4.61], [12.332, 1.259, 2.217], [5.002, 12.28, 8.018], [0.06, 9.151, 12.36], [7.926, 6.85, 14.972], [0.766, 14.635, 2.51], [6.951, 11.478, 5.11], [4.908, 1.236, 7.531]], "Te": [[13.574, 1.096, 6.532], [9.791, 7.607, 10.464], [10.116, 13.297, 3.496], [7.877, 7.552, 4.308], [14.004, 1.784, 10.071], [5.912, 8.682, 7.963], [2.495, 12.05, 13.662], [8.892, 9.325, 2.414], [0.272, 3.757, 1.484], [2.46, 2.787, 4.689], [6.399, 14.161, 0.812], [11.183, 9.074, 13.93], [7.11, 4.249, 11.741], [14.009, 8.134, 4.257], [1.838, 7.682, 1.022], [9.801, 4.549, 12.307], [3.869, 2.438, 11.282], [1.589, 14.257, 6.482], [0.662, 0.552, 13.557], [14.011, 7.028, 0.635], [4.04, 11.086, 11.64], [4.053, 6.447, 10.402], [3.852, 1.826, 1.204], [4.806, 0.872, 13.663], [8.174, 1.218, 5.523], [10.136, 14.45, 10.867], [0.945, 12.067, 9.547], [9.365, 3.158, 3.695], [13.122, 12.631, 12.799], [2.106, 14.536, 10.179], [10.531, 12.519, 0.804], [2.32, 10.635, 4.36], [12.114, 9.068, 9.884], [0.537, 5.044, 12.714], [2.095, 4.425, 8.779], [10.984, 5.096, 1.662], [3.294, 6.363, 4.57], [1.655, 8.717, 7.425], [6.286, 14.579, 11.209], [4.151, 5.277, 14.532], [10.636, 4.328, 7.566], [9.163, 0.636, 13.222], [13.724, 12.154, 4.802], [6.851, 4.023, 2.731], [10.683, 9.637, 6.08], [5.221, 11.284, 1.049], [14.439, 11.164, 1.08], [12.696, 12.263, 8.896], [13.301, 6.199, 8.18], [0.777, 6.894, 9.419], [8.218, 7.14, 8.269], [4.78, 8.527, 1.59], [4.805, 14.032, 4.148], [6.173, 4.619, 6.521], [5.578, 8.227, 12.066], [11.3, 2.256, 9.617], [7.334, 2.884, 0.245]]}}, "run_times": ["melt and quench on a learned NEP in LAMMPS, and an anneal on PET-MAD-S 1.6, 6 runs (100 atoms): 653 to 724 s each on 4 vCPUs (Intel Xeon).", "r²SCAN+rVV10 relaxation in VASP, 6 runs (100 atoms): 648 to 2,248 s each on 16 vCPUs (AMD EPYC, Intel Xeon).", "r²SCAN response to a field in VASP, 4 runs (100 atoms): 1,782 to 4,840 s each on 16 vCPUs (AMD EPYC, Intel Xeon).", "r²SCAN+rVV10 force constants in VASP, 4 runs (100 atoms): 585 to 818 s each on 16 vCPUs (AMD EPYC, Intel Xeon).", "r²SCAN+rVV10 elastic constants in VASP, 6 runs (100 atoms): 846 to 1,459 s each on 16 vCPUs (AMD EPYC, Intel Xeon).", "HSE06 levels in VASP, 4 runs (100 atoms): 175 to 241 s each on 16 vCPUs (AMD EPYC, Intel Xeon).", "r²SCAN optical spectrum in VASP, 4 runs (100 atoms): 531 to 990 s each on 16 vCPUs (AMD EPYC, Intel Xeon)."]}